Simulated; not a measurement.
{"formula": "Tm2Ti2O7", "space_group": "Fd-3m", "property": "point defect", "of": {"defect": "Mg on Tm's site"}, "method": {"name": "DD-RSH-CAM supercell at one k-point, with the atoms held where r²SCAN left them after a search in PBEsol, and corrected for its size", "program": "VASP 6.6.1, with our DFT code for the band gap and the permittivities, and pydefect 0.10.1 for the correction", "known_error": "Four deep acceptors' levels were 0.4 to 1.2 eV deeper than measured."}, "notes": ["Charges from +3 to −1 were calculated, in a supercell of 88 atoms whose images lie 10.0 Å apart. There, at one mean-value k-point, away from Γ, VASP relaxed 16 defect structures with PBEsol, and then, with r²SCAN, the best at each charge that the defect held. A relaxation stops, often at its first step in the second functional, once it is predicted to gain under 4 meV more in the first or 8 meV in the second, and that gain is counted. One that runs out of steps may have up to 50 meV left. The size correction (after Kumagai and Oba) uses a static permittivity of over 200.", "Only the nearest neighbours are listed, so longer bonds may be left out.", "The remaining notes are on the crystal's structure and ground state.", "A real form can lie above another if it is made at high pressure or temperature. DFT can also misrank two forms, as r²SCAN puts rutile above anatase, and hcp Co above bcc.", "Tm is calculated as trivalent, with its 4f electrons held in the core, so their moment and levels are left out. Its PAW file is pslibrary's, regenerated with an added f projector that was set by agreement with VASP.", "Tm's empty 4f level may really lie below the conduction band, and narrow the gap.", "The gap in r²SCAN is usually too narrow, unless a real 4f level lies inside it."], "caution": "Some of these results are doubtful; see the notes after them.", "structure": {"origin_choice": 2, "cell": {"a": 9.996}, "sites": [["Tm", "16c", 0, 0, 0], ["Ti", "16d", 0.5, 0.5, 0.5], ["O", "8a", 0.125, 0.125, 0.125], ["O", "48f", 0.4176, 0.125, 0.125]], "relaxed_in": "r²SCAN", "starting_structure": "a calculated one from the Materials Project"}, "values": {"host_band_gap_eV": 5.45, "stable_charges": null, "transition_levels": [{"charges": "+2/0", "above_valence_band_eV": null, "below_conduction_band_eV": null}, {"charges": "0/-1", "above_valence_band_eV": 1.39, "below_conduction_band_eV": 4.06}]}, "ground_state": {"method": "r²SCAN", "program": "our DFT code", "energy_above_hull_meV_per_atom": 16, "magnetic_order_without_4f_moments": "none"}, "notes_on_the_results": {"notes": ["VASP then ran DD-RSH-CAM on five of the defect's structures and on the perfect cell, with the atoms held. Those are the states that were stable in r²SCAN or might become so, and the hybrid hasn't tested any other charge. The valence-band top is the perfect cell's highest level, moved by r²SCAN's step from its k-point to the true top, and the gap of 5.5 eV is DD-RSH-CAM's by our DFT code. The 4f electrons of Tm are held in the core, so any band edge, level or trapping that they would bring is left out. DD-RSH-CAM's share of exact exchange falls from 100% at short range to 19% at long range, which is the inverse of the crystal's electronic permittivity, and is half way between at 0.3 Å. Where a band edge is made of d levels whose shell isn't full, DD-RSH-CAM's gap can be far too wide: by 1 to 3 eV in the monoxides from MnO to NiO (Liu et al., 2020, J. Phys.: Condens. Matter 32, 015502). In our tests it is 0.7 eV too wide in TiO₂, whose shell is empty, and in LiCoO₂, whose cobalt has no moment, it is 6.5 eV where HSE06 gives 4.2.", "The study in r²SCAN has these doubts. The closed shell at a charge of +1 came out unstable beside a stable open one, from whose structure it wasn't started. So a lower form or spin of it may have been missed, and its energy and levels aren't settled. The hybrid ran only on its structures, so a level beside a charge of +1 isn't settled here either.", "As the Fermi level rises through the gap, the defect's charge seems to go from +2 to 0, then −1. (+2/0) isn't settled, and came out 1.15 eV above the valence-band top and 4.30 eV below the conduction-band bottom. It takes more than one electron at once (negative U), and there the charge +1 lies 0.22 eV higher. (0/−1) lies 1.39 eV above the valence-band top and 4.06 eV below the conduction-band bottom.", "Counting from the valence-band top, the study from r²SCAN's energies, in HSE06's gap of 4.4 eV, has (+2/−1) at 0.55 eV. That puts (+2/−1) 3.86 eV below HSE06's conduction-band bottom. Not all of that study's levels are settled.", "At a charge of −1, it has 5 O at 2.03 to 2.19 Å, where Tm had 8 O at 2.16 to 2.43 Å (of which 3 O are now 2.99 to 3.24 Å away), and lies 0.6 Å off the site. At a charge of 0, with one unpaired electron and 69% of the atoms' spin on one O, it has 5 O at 2.04 to 2.18 Å, where Tm had 8 O at 2.16 to 2.43 Å (of which 3 O are now 2.97 to 3.24 Å away), and lies 0.6 Å off the site. At a charge of +2, with one unpaired electron and 55% of the atoms' spin on one O, it has 6 O at 1.99 to 2.28 Å, where Tm had 8 O at 2.16 to 2.43 Å (of which 2 O are now 2.73 to 3.14 Å away), and lies 0.6 Å off the site, and one O atom has moved 1.4 Å towards the defect's site, and two O have formed a bond of 1.42 Å.", "At a charge of +2, DD-RSH-CAM leaves a force of 2.0 eV/Å, net of any in the perfect cell, on an atom, so that state might gain up to some tenths of an eV by relaxing.", "The remaining notes are on the crystal's structure and ground state.", "The crystal lies 16 meV per atom above another structure of this formula, one from the Materials Project in space group P2_1."]}, "run_times": {"this_property": ["Our DFT code, r²SCAN DFPT permittivity and Born charges with their ground state (22 atoms, 4×4×4 k-mesh, 6×6×6 k-mesh for the field's response in a reduced basis): 2.2 min on 16 vCPUs (AMD EPYC).", "Our DFT code, RPA@r²SCAN dielectric matrix at one q-point with its ground state (22 atoms, 4 k-points, 1,042 empty bands, 150 eV screening cutoff): 22 s on 16 vCPUs (Intel Xeon).", "Our DFT code, DD-RSH-CAM single point (22 atoms, 3×3×3 k-mesh): 32 s on 16 vCPUs (Intel Xeon).", "Our DFT code, DD-RSH-CAM's screened stand-in single point with band energies (22 atoms, 3×3×3 k-mesh, bands at 1 k-point): 44 s on 16 vCPUs (Intel Xeon).", "Our DFT code, r²SCAN single point (22 atoms, 4×4×4 k-mesh): 8 s on 4 vCPUs (AMD EPYC).", "Our DFT code, HSE06 single point with band energies (22 atoms, 3×3×3 k-mesh, bands at 1 k-point): 32 s on 16 vCPUs (AMD EPYC).", "Our DFT code, r²SCAN single point with band energies (22 atoms, 4×4×4 k-mesh, bands at 4 k-points): 5 s on 4 vCPUs (AMD EPYC).", "Our DFT code, r²SCAN DFPT Γ-point phonons, permittivity and Born charges with their ground state (22 atoms, 4×4×4 k-mesh, 6×6×6 k-mesh for the field's response in a reduced basis): 6.0 min on 16 vCPUs (AMD EPYC).", "pydefect, finite-size charge corrections, 31 runs: 2 to 4 s each on 4 vCPUs, summing to 80 s.", "Its runs, timed or not, include those on the perfect crystal, and the semilocal search for the defect's structures."]}}